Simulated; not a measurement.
{"formula": "W3PdB3", "space_group": "Cmcm", "property": "electric field gradients and quadrupole couplings", "method": {"name": "r²SCAN", "program": "our DFT code", "known_error": "In our tests on 74 crystals, 83 quadrupole couplings of various elements lay typically 10% from the measured ones, and within 25% four times in five, though small ones can be far off."}, "notes": ["The gradients are for atoms at rest. Vzz is the tensor's principal value of largest size. A coupling is the size of eQVzz/h, for the isotope's tabulated quadrupole moment Q (Stone, IAEA, INDC(NDS)-0833, 2021). A site's number counts its element's sites in the structure's order.", "Spin–orbit coupling is left out, which can move the gradients at and beside W. In our tests it moved some heavy elements' by next to nothing, and Bi's in Bi₂Se₃ by over half.", "The gradient at Pd is what is left of large parts that cancel. In our repeats of gradients over 0.3 × 10²¹ V/m² that passed our other checks, our DFT code's and VASP's sizes differed by over a quarter at 3 of 36 sites of Pd and 12 of 55 of Pt.", "We haven't compared a gradient at W1 and W2 with measurement, so the known error doesn't cover it."], "caution": "Some of these results are doubtful; see the notes after them.", "structure": {"cell": {"a": 3.212, "b": 8.641, "c": 11.143}, "sites": [["W", "4c", 0, 0.0022, 0.25], ["W", "8f", 0, 0.2851, 0.1157], ["Pd", "4a", 0, 0, 0], ["B", "4c", 0, 0.7104, 0.25], ["B", "8f", 0, 0.4031, 0.6134]], "relaxed_in": "r²SCAN", "starting_structure": "a guess, made by putting other elements into another crystal's structure, and relaxing or resizing it with learned potentials"}, "values": {"sites": {"W1": {"Vzz_1e21_V_per_m2": 3.6, "asymmetry": 0.35}, "W2": {"Vzz_1e21_V_per_m2": 7.4, "asymmetry": 0.03}, "Pd": {"Vzz_1e21_V_per_m2": -3.85, "asymmetry": 0.65, "isotope": "105Pd", "quadrupole_coupling_size_MHz": 61.4, "highest_NQR_line_MHz": 17.2}, "B1": {"Vzz_1e21_V_per_m2": 0.31, "asymmetry": 0.52, "Vzz_axis": "along b", "isotope": "11B", "quadrupole_coupling_size_MHz": 0.307, "highest_NQR_line_MHz": 0.16}, "B2": {"Vzz_1e21_V_per_m2": 0.53, "asymmetry": 0.86, "Vzz_axis": "towards a neighbouring B", "isotope": "11B", "quadrupole_coupling_size_MHz": 0.516, "highest_NQR_line_MHz": 0.288}}}, "ground_state": {"method": "r²SCAN", "program": "our DFT code", "energy_above_hull_meV_per_atom": 95, "magnetic_order": "none"}, "notes_on_the_results": {"notes": ["By Löwdin's projections, B1's p orbital along the axis of Vzz holds 0.90 electrons, and the two across it 0.90 each on average; B2's p orbital along the axis of Vzz holds 0.83 electrons, and the two across it 0.95 each on average. These counts move charge from anions to cations, so they compare only between sites with like neighbours, and to about 0.03 electron. In our tests an imbalance of under 0.2 electron followed the gradient poorly.", "At W1, W2 and Pd, a coarser mesh of k-points may change the gradient by up to a quarter, or by 0.04 × 10²¹ V/m² where it is small.", "Where the asymmetry is near 1, Vzz's sign and axis say little."]}, "run_times": {"this_property": ["Our DFT code, r²SCAN single point with electric field gradients, 2 runs (14 atoms): 7 s (576 k-points) and 11 s (1,200 k-points) on 16 vCPUs.", "Our DFT code, r²SCAN single point (14 atoms, 576 k-points): 10 s on 16 vCPUs (AMD EPYC).", "Together these used 7.5 vCPU-minutes."]}}